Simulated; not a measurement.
{"material": "amorphous SiO₂/largely crystalline HfO₂ with an oxide layer of 75% Sr and 25% Mo", "family": "dipole layers between amorphous silica and largely crystalline hafnia", "design": {"dopant": "Sr", "codopant": "Mo", "share": 25}, "added_cations_1e14_per_cm2": {"Mo": 1.81, "Sr": 5.44}, "method": "Learned potentials made this structure. NEP89 quenched the two films, and PET-MAD relaxed them, and then, with every mass set to 25 u, melted the middle of the stack at 5000 K, held it at 3200 K for 4.5 ps, cooled it to 1400 K in 9 ps and then to 100 K, and relaxed it. r²SCAN at 500 eV (PAW, Γ point, dipole correction) then relaxed it for up to 12 steps, towards 0.12 eV/Å. Atoms tagged 0 stayed where the potentials put them, and those tagged 2 moved as one body. The undoped stacks' and crystalline oxides' values were calculated beforehand in the DFT code, with the same PAW files. A threshold shift is the vacuum step of a blank, which is the same stack with a layer of HfO₂, less this stack's.", "check_against_measurements": "This method missed its check: for six elements, differences between mean shifts were 0.32 V off, where 0.25 was allowed and predicting no change gives 0.44. That supports a large change's direction, and not its size. The other quantities are unchecked. No measured shift was compared for Mo. Measured with Sr alone, in other stacks: the most negative of five caps of unknown dose (Kirsch et al., Applied Physics Letters, 2008), whose shifts were 0.25 to 0.6 V in size (Sivasubramani et al., VLSI Symposium 2007).", "limits": "There is no silicon channel, gate metal or fixed charge, and the layer was put at the interface by hand. The potentials have no explicit long-range electrostatics. PET-MAD's energies favour large dipoles more than r²SCAN's do, so it probably exaggerates differences between layers. The slab's free faces can set its gap. The melt's height is fixed by an assumed volume for each oxide, which the added thickness mostly repeats.", "note": "This is one small glass. Its step scatters from glass to glass by 0.6 to 1.2 V, depending on the layer, so only the mean of many is a prediction. A state's shares are as the DFT code divides it among the atoms, and another division would give other shares.", "zero_of_the_shifts": "The blank only adds HfO₂ to HfO₂, which should shift nothing, yet its vacuum step lies 0.26 ± 0.05 V from that of the stack with no layer, for an unknown cause. So the zero of these shifts is unsure by about that much, and those from the blank were mostly more negative than the measured ones.", "threshold_shift_of_all_cells_V": {"mean": -0.851, "standard_error": 0.081, "cells": 127, "mean_from_the_stack_with_no_layer": -0.588}, "r2SCAN": {"vacuum_step_hafnia_less_silica_eV": -0.813, "slab_gap_eV": 2.057, "highest_filled_state_shares": {"O": 0.93, "Si": 0.02, "Hf": 0.01, "Sr": 0.04, "Mo": 0.0}, "lowest_empty_state_shares": {"O": 0.38, "Si": 0.01, "Hf": 0.02, "Sr": 0.01, "Mo": 0.58}, "threshold_shift_V": -0.809, "largest_force_left_eV_per_angstrom": 0.093, "dopants": {"Mo": {"effective_coordination_number": 4.32, "oxygen_bond_angstrom": 1.815, "share_of_its_oxygens_on_Si": 0.22, "share_of_its_oxygens_on_Hf": 0.44}, "Sr": {"effective_coordination_number": 4.92, "oxygen_bond_angstrom": 2.521, "share_of_its_oxygens_on_Si": 0.59, "share_of_its_oxygens_on_Hf": 0.48}}, "Si_O_Si_bridges": 41, "oxygens_on_one_Si": 14, "O_O_bonds": 0}, "structure_from_the_learned_potentials": {"cell_angstrom": [10.5, 10.5, 29.0], "elements": "O Si O Si O O O Si Si Si Si O O O O O O O Si O O O O O O O O Si Si O O O Si Si Si Si O O O O O Si O Si Si O O Si O O O Si Si Si O O Si O O O O O O O O O O Si Si O O Si O O O O Hf O Hf O Hf O O O O O O O Hf O O O O Hf O Hf Hf Hf Hf Hf O O O O O O O O Hf Hf O O O O O O O O Hf Hf O O Hf O Hf O O Hf O Hf O Hf O O Hf O Hf O Hf Hf O Hf O O O Sr Sr Sr O O Mo O O Sr O O O Sr O Sr O Mo O O", "tags": "11100011011101111000110011011101001011001111000111100000000100000100000112211211111112122112122122112222121111211122211212222222211211212212112211111111111111111111", "positions_angstrom": [[8.448, 5.799, 12.274], [3.29, 1.216, 12.078], [6.906, 2.555, 9.861], [8.991, 2.382, 6.129], [5.299, 9.043, 7.029], [9.316, 6.219, 5.043], [4.898, 1.388, 12.492], [1.359, 9.707, 13.019], [4.609, 7.704, 7.612], [1.863, 5.566, 10.864], [7.502, 2.77, 11.346], [1.842, 9.726, 9.579], [9.418, 9.768, 7.391], [2.888, 10.19, 12.548], [6.933, 5.61, 9.404], [2.895, 5.813, 12.036], [4.37, 5.129, 9.315], [3.86, 3.095, 7.917], [1.38, 1.75, 6.488], [6.755, 5.609, 5.036], [2.475, 2.399, 12.722], [4.91, 7.612, 9.202], [10.026, 8.776, 5.042], [5.055, 3.831, 5.777], [6.268, 5.8, 14.152], [8.788, 0.778, 9.686], [8.08, 2.36, 7.483], [5.473, 6.186, 9.883], [9.43, 5.034, 11.226], [1.726, 6.965, 9.973], [10.437, 7.407, 7.241], [9.02, 3.438, 11.287], [5.292, 5.45, 5.71], [2.692, 6.386, 6.06], [2.542, 0.637, 9.132], [8.342, 5.941, 8.669], [5.505, 6.358, 11.448], [9.503, 5.527, 9.689], [0.071, 2.704, 6.402], [8.96, 0.892, 5.425], [2.043, 4.404, 9.688], [2.245, 2.634, 15.662], [0.477, 5.09, 11.676], [1.196, 8.444, 10.291], [9.948, 10.167, 5.893], [8.339, 5.241, 7.228], [8.464, 3.611, 5.21], [7.664, 1.458, 8.807], [1.033, 8.535, 11.894], [0.624, 1.344, 18.43], [0.197, 0.274, 12.821], [4.161, 2.634, 6.395], [5.199, 0.071, 7.544], [8.218, 5.172, 5.609], [0.951, 0.298, 5.89], [2.693, 2.35, 5.723], [10.4, 7.28, 5.61], [2.547, 5.174, 7.154], [3.906, 0.121, 8.522], [10.158, 8.554, 9.74], [8.208, 7.57, 8.51], [5.4, 6.366, 7.076], [3.919, 6.022, 5.026], [6.625, 0.3, 8.251], [1.715, 1.569, 8.052], [2.969, 1.394, 10.482], [4.995, 1.237, 6.417], [9.597, 8.398, 8.241], [3.162, 4.442, 8.481], [3.12, 7.67, 6.954], [1.366, 6.71, 5.209], [7.45, 5.028, 13.391], [6.362, 9.464, 13.111], [1.781, 9.736, 23.97], [1.782, 6.238, 23.974], [1.541, 8.975, 14.432], [1.525, 3.046, 18.803], [1.779, 2.736, 23.97], [2.253, 9.56, 16.198], [3.115, 2.562, 19.894], [6.129, 7.948, 19.759], [8.509, 4.34, 14.462], [9.924, 7.866, 18.005], [7.962, 6.445, 19.729], [5.317, 4.28, 18.109], [4.186, 4.489, 21.96], [5.248, 9.736, 20.304], [9.436, 4.494, 21.959], [2.932, 7.987, 23.545], [0.603, 3.061, 15.496], [10.481, 9.78, 20.328], [9.439, 7.986, 21.961], [2.328, 1.011, 15.529], [2.928, 0.987, 23.542], [6.707, 0.989, 22.157], [9.104, 4.721, 19.745], [0.346, 9.736, 22.44], [5.597, 6.238, 22.444], [5.277, 9.873, 16.936], [9.471, 4.06, 16.24], [9.432, 0.993, 21.958], [1.461, 4.489, 22.156], [9.472, 9.74, 23.908], [9.47, 2.741, 23.91], [5.287, 6.157, 20.32], [9.474, 6.238, 23.916], [0.019, 4.367, 18.216], [5.466, 0.723, 15.138], [9.384, 8.08, 19.896], [4.243, 4.456, 19.813], [6.711, 4.49, 22.154], [8.254, 2.811, 19.675], [7.368, 9.546, 16.343], [8.583, 0.419, 18.247], [4.182, 0.988, 21.96], [7.033, 6.238, 23.973], [4.223, 9.739, 23.918], [2.646, 3.037, 17.18], [6.82, 2.941, 18.288], [8.178, 0.989, 23.542], [4.056, 9.036, 15.623], [4.223, 6.236, 23.913], [8.182, 7.987, 23.544], [1.466, 7.988, 22.154], [2.928, 4.486, 23.544], [7.03, 2.74, 23.971], [6.713, 7.987, 22.156], [5.593, 2.739, 22.444], [7.032, 9.737, 23.971], [9.718, 1.113, 19.788], [8.199, 2.303, 16.638], [5.594, 9.737, 22.445], [5.816, 1.147, 18.055], [10.19, 5.92, 16.262], [0.343, 2.739, 22.441], [7.952, 0.805, 14.52], [8.18, 4.489, 23.544], [1.457, 0.988, 22.153], [4.434, 0.972, 19.627], [0.345, 6.239, 22.444], [5.58, 2.716, 20.19], [0.78, 6.434, 17.902], [4.188, 7.994, 21.963], [4.22, 2.738, 23.912], [10.15, 10.378, 16.078], [7.928, 7.056, 16.771], [4.382, 7.7, 12.921], [4.301, 4.089, 12.804], [7.54, 1.376, 12.166], [0.089, 6.251, 20.103], [8.575, 0.417, 16.454], [5.726, 8.076, 17.835], [2.596, 5.141, 18.846], [0.181, 2.636, 13.08], [2.089, 7.606, 17.037], [3.601, 10.349, 18.004], [3.181, 3.718, 14.89], [3.784, 5.311, 16.572], [8.038, 4.615, 17.72], [8.837, 9.868, 11.488], [6.768, 3.808, 12.411], [6.354, 0.622, 13.62], [7.732, 9.061, 19.744], [0.165, 2.883, 20.402]]}, "structure_after_r2SCAN": {"cell_angstrom": [10.5, 10.5, 29.0], "elements": "O Si O Si O O O Si Si Si Si O O O O O O O Si O O O O O O O O Si Si O O O Si Si Si Si O O O O O Si O Si Si O O Si O O O Si Si Si O O Si O O O O O O O O O O Si Si O O Si O O O O Hf O Hf O Hf O O O O O O O Hf O O O O Hf O Hf Hf Hf Hf Hf O O O O O O O O Hf Hf O O O O O O O O Hf Hf O O Hf O Hf O O Hf O Hf O Hf O O Hf O Hf O Hf Hf O Hf O O O Sr Sr Sr O O Mo O O Sr O O O Sr O Sr O Mo O O", "tags": "11100011011101111000110011011101001011001111000111100000000100000100000112211211111112122112122122112222121111211122211212222222211211212212112211111111111111111111", "positions_angstrom": [[8.484, 5.809, 12.204], [3.193, 1.208, 12.062], [6.838, 2.599, 9.768], [8.991, 2.382, 6.129], [5.299, 9.043, 7.029], [9.316, 6.219, 5.043], [4.799, 1.447, 12.434], [1.344, 9.569, 12.914], [4.609, 7.704, 7.612], [1.822, 5.569, 10.781], [7.445, 2.822, 11.244], [1.838, 9.691, 9.5], [9.418, 9.768, 7.391], [2.845, 10.163, 12.468], [6.937, 5.63, 9.432], [2.864, 5.877, 11.923], [4.374, 5.122, 9.331], [3.86, 3.095, 7.917], [1.38, 1.75, 6.488], [6.755, 5.609, 5.036], [2.302, 2.341, 12.696], [4.901, 7.612, 9.204], [10.026, 8.776, 5.042], [5.055, 3.831, 5.777], [6.591, 5.789, 14.285], [8.748, 0.806, 9.698], [8.08, 2.36, 7.483], [5.466, 6.197, 9.91], [9.45, 5.017, 11.169], [1.675, 6.904, 9.795], [10.437, 7.407, 7.241], [8.977, 3.443, 11.174], [5.292, 5.45, 5.71], [2.692, 6.386, 6.06], [2.528, 0.621, 9.116], [8.342, 5.941, 8.669], [5.476, 6.386, 11.476], [9.534, 5.527, 9.638], [0.071, 2.704, 6.402], [8.96, 0.892, 5.425], [2.045, 4.356, 9.67], [2.365, 2.526, 15.365], [0.483, 5.064, 11.619], [1.212, 8.39, 10.196], [9.948, 10.167, 5.893], [8.339, 5.241, 7.228], [8.464, 3.611, 5.21], [7.642, 1.474, 8.792], [1.221, 8.365, 11.798], [0.709, 1.176, 18.141], [0.112, 0.034, 12.662], [4.161, 2.634, 6.395], [5.199, 0.071, 7.544], [8.218, 5.172, 5.609], [0.951, 0.298, 5.89], [2.693, 2.35, 5.723], [10.4, 7.28, 5.61], [2.547, 5.174, 7.154], [3.906, 0.121, 8.522], [10.145, 8.559, 9.747], [8.208, 7.57, 8.51], [5.4, 6.366, 7.076], [3.919, 6.022, 5.026], [6.625, 0.3, 8.251], [1.715, 1.569, 8.052], [2.92, 1.396, 10.459], [4.995, 1.237, 6.417], [9.597, 8.398, 8.241], [3.162, 4.442, 8.481], [3.12, 7.67, 6.954], [1.366, 6.71, 5.209], [7.561, 4.967, 13.327], [6.206, 9.477, 12.906], [1.799, 9.59, 23.675], [1.8, 6.092, 23.68], [1.582, 8.822, 14.302], [1.604, 2.897, 18.506], [1.798, 2.589, 23.676], [2.352, 9.483, 16.044], [3.172, 2.424, 19.62], [6.212, 7.776, 19.488], [8.665, 4.099, 14.19], [9.977, 7.709, 17.704], [8.004, 6.302, 19.486], [5.395, 4.117, 17.832], [4.204, 4.342, 21.666], [5.309, 9.577, 20.002], [9.454, 4.347, 21.665], [2.95, 7.84, 23.251], [0.718, 2.948, 15.245], [10.534, 9.629, 20.032], [9.458, 7.84, 21.666], [2.431, 0.893, 15.251], [2.947, 0.84, 23.248], [6.725, 0.842, 21.862], [9.157, 4.578, 19.462], [0.364, 9.59, 22.146], [5.615, 6.091, 22.15], [5.366, 9.697, 16.72], [9.587, 3.917, 16.02], [9.451, 0.846, 21.663], [1.479, 4.342, 21.861], [9.491, 9.594, 23.614], [9.489, 2.594, 23.616], [5.329, 6.001, 20.028], [9.492, 6.092, 23.622], [0.094, 4.22, 17.938], [5.493, 0.69, 15.028], [9.438, 7.937, 19.594], [4.304, 4.304, 19.529], [6.729, 4.343, 21.86], [8.314, 2.66, 19.379], [7.409, 9.39, 16.052], [8.643, 0.288, 17.962], [4.201, 0.841, 21.666], [7.052, 6.091, 23.679], [4.242, 9.592, 23.624], [2.737, 2.875, 16.908], [6.882, 2.772, 18.002], [8.196, 0.842, 23.248], [4.13, 8.921, 15.372], [4.242, 6.089, 23.619], [8.201, 7.841, 23.25], [1.484, 7.841, 21.86], [2.947, 4.339, 23.25], [7.048, 2.594, 23.677], [6.732, 7.84, 21.862], [5.611, 2.593, 22.15], [7.05, 9.59, 23.676], [9.792, 0.962, 19.495], [8.24, 2.167, 16.344], [5.612, 9.59, 22.151], [5.882, 0.968, 17.812], [10.287, 5.766, 15.967], [0.362, 2.592, 22.147], [7.969, 0.668, 14.242], [8.199, 4.342, 23.249], [1.476, 0.841, 21.859], [4.486, 0.825, 19.371], [0.364, 6.092, 22.15], [5.637, 2.559, 19.907], [0.854, 6.304, 17.614], [4.206, 7.847, 21.669], [4.238, 2.591, 23.618], [10.179, 10.28, 15.77], [7.943, 6.888, 16.384], [4.152, 7.832, 12.815], [4.236, 4.071, 12.515], [7.434, 1.417, 12.033], [0.137, 6.103, 19.81], [8.604, 0.28, 16.176], [5.785, 7.874, 17.559], [2.676, 5.001, 18.552], [-0.033, 2.395, 12.971], [2.182, 7.507, 16.835], [3.644, 10.192, 17.736], [3.353, 3.636, 14.675], [3.949, 5.271, 16.324], [8.117, 4.472, 17.465], [8.643, 9.796, 11.43], [6.735, 3.869, 12.314], [6.288, 0.618, 13.47], [7.794, 8.925, 19.436], [0.217, 2.74, 20.1]]}, "run_times": ["melt and quench of 2 cells with the learned potential PET-MAD, 64 runs (164 atoms): 2,013 to 4,847 s each on 4 vCPUs (AMD EPYC, Intel Xeon).", "r²SCAN relaxation, 128 runs (164 atoms): 104 to 1,006 s each on 16 vCPUs (AMD EPYC, Intel Xeon).", "HSE06 single point, 4 runs (164 atoms): 482 to 941 s each on 16 vCPUs (AMD EPYC, Intel Xeon)."]}